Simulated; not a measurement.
{"formula": "Ba3OSe2", "space_group": "C2/c", "property": "phonon spectrum", "method": {"name": "harmonic phonons by finite displacements in r²SCAN+rVV10", "program": "The DFT code for the forces and phonopy 4.13 for the interpolation, with our own scripts for the force constants and sums", "known_error": "In our tests of r²SCAN on insulators without moments, the highest optical frequency at Γ, without any longitudinal shift, was typically 1.3% from the measured one (91 crystals) and the entropy at 298 K 1.2% (62), with nine in ten within about 6 and 4%, but one soft polar mode was 30% too low."}, "notes": ["The force constants are from frozen waves at 6 distinct wavevectors, on a superlattice that is at least 14 Å across.", "The LO–TO splitting is from Born charges and ε∞ found by perturbation theory with r²SCAN.", "The optical frequencies at Γ are without the shift of the longitudinal modes.", "The sums over the modes are given whether or not the crystal survives to each temperature, and leave out anharmonicity and thermal expansion.", "An instability between the calculated wavevectors could be missed, as could a weak one to a uniform strain.", "The Debye temperature is that of a Debye spectrum with the same mean frequency, and can lie far from the usual one, which rests on the sound waves.", "The dispersion's lines are in the reciprocal axes of the conventional cell, and run from Γ up to the wave that doubles the primitive cell. A point with * is interpolated, which is least sure for the lowest branches, and can make a real mode imaginary. At ζ = 0 the longitudinal modes have their shift for that direction.", "Wavevectors q are in the reciprocal axes of the conventional cell. After ≡ comes the shortest equivalent one.", "The remaining notes are on the crystal's structure and ground state.", "The gap in r²SCAN+rVV10 is typically 20 to 30% too narrow, by our tests."], "values": {"has_imaginary_modes": false, "highest_frequency_cm-1": 422, "optical_frequencies_at_gamma_cm-1": [28, 33, 40, 42, 42, 42, 50, 53, 56, 58, 60, 62, 63, 68, 71, 72, 73, 77, 78, 79, 80, 80, 81, 83, 84, 84, 84, 89, 90, 93, 96, 98, 99, 99, 99, 99, 100, 102, 104, 106, 108, 110, 110, 111, 114, 114, 122, 124, 125, 128, 129, 129, 130, 137, 156, 163, 164, 248, 249, 293, 308, 312, 323, 336, 346, 347, 351, 377, 386], "highest_longitudinal_frequency_at_gamma_cm-1": 422, "frequencies_at_zone_boundary_cm-1": {"q = (0, 0, 1/2)": [18, 18, 22, 22, 35, 35, 39, 39, 49, 49, 55, 55, 56, 56, 59, 59, 69, 69, 72, 72, 76, 76, 79, 79, 81, 81, 83, 83, 86, 86, 93, 93, 94, 94, 98, 98, 100, 100, 103, 103, 106, 106, 108, 108, 109, 109, 112, 112, 123, 123, 124, 124, 129, 129, 133, 133, 151, 151, 167, 167, 249, 249, 310, 310, 323, 323, 347, 347, 355, 355, 382, 382], "q = (1/2, 1/2, 0)": [20, 26, 33, 36, 42, 42, 45, 45, 48, 50, 50, 52, 56, 56, 59, 62, 65, 67, 67, 71, 74, 74, 80, 83, 84, 84, 86, 86, 88, 90, 91, 92, 95, 97, 98, 99, 102, 102, 104, 106, 106, 107, 111, 113, 114, 116, 116, 117, 118, 120, 126, 128, 130, 130, 134, 140, 147, 151, 157, 157, 273, 276, 283, 288, 313, 320, 321, 336, 361, 369, 377, 388], "q = (1/2, 1/2, 1/2)": [22, 24, 35, 36, 40, 43, 44, 45, 46, 49, 52, 53, 56, 58, 59, 61, 64, 67, 70, 71, 73, 75, 80, 80, 84, 86, 86, 87, 89, 90, 91, 92, 94, 98, 99, 100, 100, 101, 105, 106, 107, 108, 108, 111, 113, 115, 116, 117, 118, 123, 126, 127, 129, 132, 138, 138, 147, 150, 156, 158, 275, 279, 280, 284, 314, 319, 329, 330, 363, 366, 382, 384], "q = (1, 0, 0) ≡ (0, 1, 0)": [27, 31, 34, 34, 38, 38, 42, 45, 48, 50, 53, 53, 55, 58, 60, 60, 61, 63, 63, 73, 73, 74, 76, 77, 79, 80, 82, 82, 83, 89, 92, 93, 94, 96, 97, 97, 98, 98, 102, 102, 103, 105, 105, 107, 109, 109, 113, 113, 114, 118, 123, 127, 130, 132, 133, 133, 147, 164, 165, 166, 249, 249, 295, 301, 310, 312, 343, 346, 351, 361, 387, 412], "q = (1, 0, 1/2) ≡ (0, 1, 1/2)": [29, 29, 37, 37, 38, 38, 44, 44, 48, 48, 54, 54, 56, 56, 58, 58, 62, 62, 69, 69, 72, 72, 76, 76, 79, 79, 81, 81, 84, 84, 94, 94, 95, 95, 97, 97, 100, 100, 101, 101, 104, 104, 106, 106, 110, 110, 114, 114, 117, 117, 124, 124, 127, 127, 134, 134, 156, 156, 166, 166, 249, 249, 298, 298, 311, 311, 342, 342, 359, 359, 399, 399]}, "dispersion_cm-1": {"(ζ, 0, 0)": {"ζ = 0": [0, 0, 0, 28, 33, 41, 42, 42, 43, 50, 53, 56, 60, 61, 62, 63, 68, 71, 73, 73, 77, 78, 80, 80, 81, 83, 83, 84, 84, 89, 90, 93, 94, 97, 99, 99, 99, 99, 100, 102, 104, 106, 107, 109, 110, 111, 113, 114, 122, 124, 125, 128, 129, 129, 130, 133, 137, 156, 163, 164, 249, 292, 298, 308, 312, 323, 338, 346, 347, 351, 377, 386], "ζ = 1/2*": [20, 26, 32, 36, 37, 40, 41, 46, 48, 50, 52, 53, 55, 59, 60, 61, 66, 67, 69, 71, 71, 75, 79, 82, 84, 84, 87, 88, 89, 91, 94, 95, 96, 97, 98, 100, 101, 102, 104, 105, 107, 107, 110, 113, 113, 114, 116, 116, 120, 121, 127, 128, 128, 129, 134, 136, 147, 150, 157, 158, 273, 277, 282, 292, 314, 318, 321, 335, 363, 369, 375, 386], "ζ = 1": [27, 31, 34, 34, 38, 38, 42, 45, 48, 50, 53, 53, 55, 58, 60, 60, 61, 63, 63, 73, 73, 74, 76, 77, 79, 80, 82, 82, 83, 89, 92, 93, 94, 96, 97, 97, 98, 98, 102, 102, 103, 105, 105, 107, 109, 109, 113, 113, 114, 118, 123, 127, 130, 132, 133, 133, 147, 164, 165, 166, 249, 249, 295, 301, 310, 312, 343, 346, 351, 361, 387, 412]}, "(0, ζ, 0)": {"ζ = 0": [0, 0, 0, 28, 33, 41, 42, 42, 43, 50, 53, 57, 58, 60, 62, 63, 68, 71, 73, 73, 77, 78, 79, 80, 80, 81, 84, 84, 84, 84, 89, 90, 93, 96, 98, 99, 99, 99, 100, 100, 102, 104, 109, 110, 110, 111, 114, 114, 118, 122, 124, 128, 129, 129, 130, 137, 146, 162, 163, 164, 248, 249, 293, 308, 318, 323, 336, 346, 347, 368, 377, 422], "ζ = 1/2*": [18, 23, 30, 34, 39, 42, 43, 43, 45, 45, 50, 54, 55, 58, 61, 64, 65, 65, 70, 73, 74, 78, 78, 79, 79, 80, 81, 84, 85, 86, 89, 89, 90, 94, 95, 97, 98, 101, 101, 102, 104, 107, 108, 108, 110, 111, 114, 115, 118, 120, 120, 126, 128, 129, 132, 138, 149, 161, 164, 165, 248, 249, 293, 309, 311, 315, 337, 347, 349, 366, 383, 417], "ζ = 1": [27, 31, 34, 34, 38, 38, 42, 45, 48, 50, 53, 53, 55, 58, 60, 60, 61, 63, 63, 73, 73, 74, 76, 77, 79, 80, 82, 82, 83, 89, 92, 93, 94, 96, 97, 97, 98, 98, 102, 102, 103, 105, 105, 107, 109, 109, 113, 113, 114, 118, 123, 127, 130, 132, 133, 133, 147, 164, 165, 166, 249, 249, 295, 301, 310, 312, 343, 346, 351, 361, 387, 412]}, "(0, 0, ζ)": {"ζ = 0": [0, 0, 0, 28, 33, 41, 42, 42, 43, 50, 53, 56, 58, 60, 62, 63, 68, 71, 73, 73, 77, 78, 80, 80, 80, 81, 83, 84, 84, 86, 89, 90, 93, 97, 98, 99, 99, 99, 99, 102, 104, 106, 109, 110, 110, 111, 111, 114, 122, 123, 124, 125, 129, 129, 130, 137, 147, 156, 163, 170, 248, 249, 308, 312, 323, 323, 346, 347, 351, 364, 377, 386], "ζ = 1/4*": [9, 11, 20, 25, 31, 36, 36, 47, 48, 52, 53, 55, 56, 57, 60, 61, 66, 71, 72, 75, 75, 78, 79, 79, 81, 81, 83, 83, 86, 86, 90, 92, 93, 97, 98, 99, 99, 100, 100, 103, 104, 106, 108, 109, 110, 110, 111, 114, 122, 123, 124, 125, 129, 129, 131, 136, 148, 154, 164, 169, 248, 249, 308, 312, 323, 323, 346, 347, 352, 361, 379, 385], "ζ = 1/2": [18, 18, 22, 22, 35, 35, 39, 39, 49, 49, 55, 55, 56, 56, 59, 59, 69, 69, 72, 72, 76, 76, 79, 79, 81, 81, 83, 83, 86, 86, 93, 93, 94, 94, 98, 98, 100, 100, 103, 103, 106, 106, 108, 108, 109, 109, 112, 112, 123, 123, 124, 124, 129, 129, 133, 133, 151, 151, 167, 167, 249, 249, 310, 310, 323, 323, 347, 347, 355, 355, 382, 382]}}, "density_of_states": {"bin_width_cm-1": 25, "percent_of_modes": [2, 12, 16, 21, 20, 9, 4, 0, 0, 0, 2, 3, 4, 3, 3, 2, 0]}, "mean_frequency_cm-1": 128, "mean_frequency_by_element_cm-1": {"Ba": 85, "O": 312, "Se": 100}, "debye_temperature_of_the_mean_frequency_K": 246, "widest_gap_cm-1": 78, "branch_groups": [{"branches": 60, "range_cm-1": [0, 170], "kinetic_energy_percent": {"Ba": 59, "Se": 40}}, {"branches": 12, "range_cm-1": [248, 422], "kinetic_energy_percent": {"O": 93}}], "zero_point_energy_meV_per_atom": 23.8, "vibrational_free_energy_meV_per_atom": {"50 K": 22, "100 K": 15, "200 K": -14, "298 K": -53, "600 K": -218, "1000 K": -497}, "vibrational_entropy_J_per_K_mol_atoms": {"50 K": 8.5, "100 K": 19.5, "200 K": 34.0, "298 K": 43.4, "600 K": 60.4, "1000 K": 73.0}, "isochoric_heat_capacity_J_per_K_mol_atoms": {"50 K": 12.6, "100 K": 18.8, "200 K": 22.7, "298 K": 23.8, "600 K": 24.6, "1000 K": 24.8}, "isochoric_specific_heat_at_298_K_J_per_g_K": 0.244, "mean_on_site_force_constant_N_per_m": {"Ba": 78, "O": 96, "Se": 51}, "rms_displacement_along_one_axis_at_298_K_Å": {"Ba": 0.132, "O": 0.116, "Se": 0.128}, "rms_displacement_along_one_axis_at_0_K_Å": {"Ba": 0.044, "O": 0.064, "Se": 0.05}, "rms_displacement_by_axis_at_298_K_Å": {"Ba": {"a": 0.15, "b": 0.122, "c": 0.121}, "O": {"a": 0.124, "b": 0.109, "c": 0.112}, "Se": {"a": 0.148, "b": 0.117, "c": 0.116}}}, "structure": {"cell": {"a": 7.007, "b": 14.212, "c": 15.691, "beta": 94.71}, "sites": [["Ba", "4e", 0, 0.0137, 0.25], ["Ba", "4e", 0, 0.4003, 0.25], ["Ba", "8f", 0.185, 0.3245, 0.8684], ["Ba", "8f", 0.2363, 0.0975, 0.5318], ["O", "8f", 0.2224, 0.4958, 0.8416], ["Se", "8f", 0.2203, 0.2069, 0.3427], ["Se", "8f", 0.241, 0.1019, 0.9273]], "relaxed_in": "r²SCAN+rVV10", "starting_structure": "a calculated one from the Alexandria database"}, "ground_state": {"method": "r²SCAN+rVV10", "program": "dft", "energy_above_hull_meV_per_atom": 71, "magnetic_order": "none"}, "notes_on_the_results": {"notes": ["The zone's boundary is listed only where a wave doubles the cell. The softest mode there has 71% of its kinetic energy on Ba and 26% on Se, and moves the atoms mostly along a. Ba moves furthest."]}, "run_times": {"this_property": ["r²SCAN+rVV10 single point, 168 runs: from 23 s (24 atoms, 32 k-points) to 2.5 min (48 atoms, 16 k-points) on 16 vCPUs, summing to 3.0 h.", "r²SCAN DFPT permittivity and Born charges with their ground state (24 atoms, 24 k-points, further k-points of its own for the field's response): 71 s on 16 vCPUs (Intel Xeon).", "phonopy, phonon spectrum and thermal properties from given force constants (24 atoms): 6 s on 4 vCPUs (AMD EPYC).", "phonopy, phonon density of states from given force constants (24 atoms): 3 s on 4 vCPUs (AMD EPYC).", "phonopy, phonon dispersion from given force constants (24 atoms): 2 s on 4 vCPUs (AMD EPYC).", "Together these used 48 vCPU-hours."]}}